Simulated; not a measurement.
{"formula": "Sc8Ag", "space_group": "I4/mmm", "property": "plasma frequency and Fermi velocity", "method": {"name": "r²SCAN", "program": "The DFT code and BoltzTraP2 26.3.1", "known_error": "In our tests on 28 metals, its plasma frequencies missed the measured ones by 13% in the median and were mostly too high, most of all in the magnets Fe and FeSn, at 1.7 and 2.6 times the measured."}, "notes": ["BoltzTraP2 interpolated the bands from 692 irreducible k-points. The sums over the Fermi surface are at 300 K, without spin–orbit coupling. The plasma frequency is Drude's, unscreened. All electrons are taken to have one mean free path λ, which isn't calculated. Correlations that make electrons heavier are left out.", "These are the figures of the magnetic order that is given, and can change much with that order.", "The remaining notes are on the crystal's structure and ground state.", "r²SCAN can give a metal moments that are too large, or that the real one lacks, and can choose the wrong order."], "values": {"plasma_frequency_eV": 2.17, "rms_fermi_velocity_1e5_m_per_s": 2.09, "resistivity_times_mean_free_path_1e-16_ohm_m2": 23.2, "lowest_plasma_frequency_eV": 1.5, "highest_plasma_frequency_eV": 3.11, "resistivity_times_mean_free_path_along_best_axis_1e-16_ohm_m2": 11.4, "resistivity_times_mean_free_path_along_worst_axis_1e-16_ohm_m2": 47.6, "spin_polarisation_of_current_percent": 19}, "structure": {"cell": {"a": 10.953, "c": 3.565}, "sites": [["Sc", "8h", 0.3417, 0.3417, 0], ["Sc", "8i", 0.3365, 0, 0], ["Ag", "2a", 0, 0, 0]], "relaxed_in": "r²SCAN", "starting_structure": "a calculated one from the Alexandria database"}, "ground_state": {"method": "r²SCAN", "program": "dft", "energy_above_hull_meV_per_atom": 95, "magnetic_order": "ferromagnetic"}, "notes_on_the_results": {"notes": ["The plasma frequency is 1.50 eV in the ab plane and 3.11 along c, with a root mean square of 2.17.", "The resistivity times λ is 47.6 × 10⁻¹⁶ Ω m² in the ab plane and 11.4 along c, with a harmonic mean of 23.2.", "The mean plasma frequency is 1.68 eV for the majority spin and 1.38 eV for the minority spin, which add in squares. In these sums the two spins have 0.66 and 0.32 states per eV and atom, with root-mean-square velocities of 1.97 and 2.31 × 10⁵ m/s. With one relaxation time, the current's spin polarisation is 19%, in favour of the majority spin."]}, "run_times": {"this_property": ["r²SCAN single point with band energies, 7 runs (9 atoms, 648 k-points, spin-polarised): from 26 s (bands at 48 k-points) to 54 s (bands at 692 k-points) on 16 vCPUs, summing to 4.0 min.", "BoltzTraP2, band interpolation and Boltzmann transport, 4 runs (9 atoms): from 11 s (21 bands, 262 irreducible k-points) to 22 s (21 bands, 692 irreducible k-points) on 4 vCPUs (Intel Xeon), summing to 61 s.", "Together these used 68 vCPU-minutes."]}}